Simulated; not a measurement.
{"formula": "ZrRu3B2", "space_group": "P6/mmm", "property": "Bader charges", "method": {"name": "r²SCAN, with Bader's analysis of the density", "program": "our DFT code", "known_error": "In our tests on over 100 crystals, our DFT code's and VASP's mean charges of an element differed by 0.01 e in the median, and by about 0.3 e at most, in perchlorates, where our DFT code's match a calculation with all the electrons."}, "notes": ["A Bader charge is not an oxidation state: in a salt it's usually smaller, and in an alloy it also counts how the atoms share the space.", "Our own script averages the atoms' charges, and gives any maximum of the density on a bond between two like atoms of a non-metal or metalloid to those atoms.", "Electrons between the atoms, as in an electride, count as an atom's unless the density has a maximum there."], "caution": "The crystal's structure or ground state is in some doubt; see the notes after the results.", "structure": {"cell": {"a": 5.415, "c": 2.969}, "sites": [["Zr", "1a", 0, 0, 0], ["Ru", "3g", 0.5, 0, 0.5], ["B", "2c", "1/3", "2/3", 0]], "relaxed_in": "r²SCAN", "starting_structure": "a calculated one from the Alexandria database"}, "values": {"mean_charges_e": {"Zr": 1.62, "Ru": -0.38, "B": -0.24}, "mean_basin_volumes_Å3": {"Zr": 14.0, "Ru": 15.5, "B": 7.5}}, "ground_state": {"method": "r²SCAN", "program": "our DFT code", "energy_above_hull_meV_per_atom": 51, "magnetic_order": "antiferromagnetic", "kind_of_order_is_decided_in_this_method": false}, "notes_on_the_results": {"notes": ["The remaining notes are on the crystal's structure and ground state.", "The magnetic order is undecided, since the lowest states are too close to rank with confidence. DFT often gives a metal weak moments that the real one lacks, so this one's may not be real."]}, "run_times": {"this_property": ["Our DFT code, r²SCAN single point with Bader charges (12 atoms, 850 k-points, spin-polarised): 41 s on 16 vCPUs (AMD EPYC)."]}}